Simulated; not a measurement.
{"formula": "Ti6PdAu", "space_group": "Pm-3", "property": "Bader charges", "method": {"name": "r²SCAN, with Bader's analysis of the density", "program": "our DFT code", "known_error": "In our tests on over 100 crystals, our DFT code's and VASP's mean charges of an element differed by 0.01 e in the median, and by about 0.3 e at most, in perchlorates, where our DFT code's match a calculation with all the electrons."}, "notes": ["A Bader charge is not an oxidation state: in a salt it's usually smaller, and in an alloy it also counts how the atoms share the space.", "Our own script averages the atoms' charges, and gives any maximum of the density on a bond between two like atoms of a non-metal or metalloid to those atoms.", "Electrons between the atoms, as in an electride, count as an atom's unless the density has a maximum there.", "The values leave out spin–orbit coupling."], "caution": "The crystal's structure or ground state is in some doubt; see the notes after the results.", "values": {"mean_charges_e": {"Ti": 0.81, "Pd": -2.34, "Au": -2.52}, "mean_basin_volumes_Å3": {"Ti": 12.9, "Pd": 25.9, "Au": 27.4}}, "structure": {"cell": {"a": 5.071}, "sites": [["Ti", "6f", 0.2511, 0, 0.5], ["Pd", "1a", 0, 0, 0], ["Au", "1b", 0.5, 0.5, 0.5]], "relaxed_in": "r²SCAN", "starting_structure": "a calculated one from the Open Quantum Materials Database"}, "ground_state": {"method": "r²SCAN", "program": "our DFT code", "energy_above_hull_meV_per_atom": 1, "magnetic_order": "antiferromagnetic"}, "notes_on_the_results": {"notes": ["The remaining notes are on the crystal's structure and ground state.", "DFT often gives a metal weak moments that the real one lacks, so this one's may not be real."]}, "run_times": {"this_property": ["Our DFT code, r²SCAN single point with Bader charges (16 atoms, 7×7×7 k-mesh, spin-polarised): 42 s on 16 vCPUs (AMD EPYC)."]}}